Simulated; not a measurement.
{"formula": "VMnRuGa", "space_group": "P4mm", "property": "Mössbauer parameters", "of": {"nucleus": "99Ru"}, "method": {"name": "r²SCAN", "program": "dft", "known_error": "In our tests its isomer shifts missed 11 measured ones by 0.06 mm/s on average, of a range of 1.9."}, "notes": ["The parameters are for atoms at rest. Velocities are for the γ ray of 89.4 keV. The coupling is eQVzz, for the excited level's tabulated quadrupole moment Q of +231 mb (Stone, IAEA, INDC(NDS)-0833, 2021).", "The hyperfine field rests on the calculated magnetic order, leaves out its orbital and dipolar parts, which can be as large, and isn't given as a value. In our tests on two oxides, with parallel spins, it was 0.9 and 2.9 times the measured one.", "The isomer shift is against Ru metal, from the density at the nucleus by a straight line that is fitted to the measured shifts of 11 sites. Four of those are complex ions, which we calculated in salts of our own choice. We haven't compared this nucleus's calculated couplings with measured ones.", "The gradients are those of the magnetic state, whose order, uneven filling of the orbitals or slight distortion can give a site a gradient or an asymmetry that the structure's symmetry forbids.", "The remaining notes are on the crystal's structure and ground state.", "r²SCAN can give a metal moments that are too large, or that the real one lacks, and can choose the wrong order."], "values": {"sites": {"Ru": {"isomer_shift_mm_per_s": -0.28, "quadrupole_coupling_mm_per_s": -0.52, "Vzz_1e21_V_per_m2": -6.77, "asymmetry": 0, "Vzz_axis": "along c (towards a neighbouring Mn)", "contact_hyperfine_field_T": null}}}, "structure": {"cell": {"a": 3.103, "c": 5.657}, "sites": [["V", "1a", 0, 0, 0], ["Mn", "1b", 0.5, 0.5, 0.2423], ["Ru", "1b", 0.5, 0.5, 0.7432], ["Ga", "1a", 0, 0, 0.4968]], "relaxed_in": "r²SCAN", "starting_structure": "a calculated one from the Alexandria database"}, "ground_state": {"method": "r²SCAN", "program": "dft", "energy_above_hull_meV_per_atom": 95, "magnetic_order": "ferrimagnetic"}, "notes_on_the_results": {"notes": ["At Ru the calculation gives a contact hyperfine field of −3.1 T, counted as positive along the crystal's net spin moment.", "By Löwdin's projections, Ru's d orbitals hold 7.47 electrons, and dxy + dx²−y² − (dxz + dyz)/2 − dz² is −0.11, with z along the axis of Vzz. These counts move charge from anions to cations, so they compare only between sites with like neighbours, and to about 0.03 electron. A positive imbalance makes Vzz more positive, but uneven p orbitals, which aren't counted, often outweigh it."]}, "run_times": {"this_property": ["r²SCAN single point with electric field gradients, 2 runs (4 atoms, spin-polarised): 47 s (6,760 k-points) and 2.5 min (18,144 k-points) on 16 vCPUs (Intel Xeon).", "r²SCAN single point (4 atoms, 3,888 k-points, spin-polarised): 3.4 min on 4 vCPUs (Intel Xeon).", "Together these used 67 vCPU-minutes."]}}